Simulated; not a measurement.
{"formula": "Sc2MgGa9", "space_group": "P4/mmm", "property": "plasma frequency and Fermi velocity", "method": {"name": "r²SCAN", "program": "The DFT code and BoltzTraP2 26.3.1", "known_error": "In our tests on 28 metals, its plasma frequencies missed the measured ones by 13% in the median and were mostly too high, most of all in the magnets Fe and FeSn, at 1.7 and 2.6 times the measured."}, "notes": ["BoltzTraP2 interpolated the bands from 676 irreducible k-points. The sums over the Fermi surface are at 300 K, without spin–orbit coupling. The plasma frequency is Drude's, unscreened. All electrons are taken to have one mean free path λ, which isn't calculated. Correlations that make electrons heavier are left out."], "structure": {"cell": {"a": 4.088, "c": 12.314}, "sites": [["Sc", "2g", 0, 0, 0.3353], ["Mg", "1a", 0, 0, 0], ["Ga", "1c", 0.5, 0.5, 0], ["Ga", "2e", 0, 0.5, 0.5], ["Ga", "2h", 0.5, 0.5, 0.3354], ["Ga", "4i", 0, 0.5, 0.1657]], "relaxed_in": "r²SCAN", "starting_structure": "a calculated one from the Alexandria database"}, "values": {"plasma_frequency_eV": 6.45, "rms_fermi_velocity_1e5_m_per_s": 8.31, "resistivity_times_mean_free_path_1e-16_ohm_m2": 10.6, "lowest_plasma_frequency_eV": 6.41, "highest_plasma_frequency_eV": 6.47, "resistivity_times_mean_free_path_along_best_axis_1e-16_ohm_m2": 10.5, "resistivity_times_mean_free_path_along_worst_axis_1e-16_ohm_m2": 10.6}, "ground_state": {"method": "r²SCAN", "program": "dft", "energy_above_hull_meV_per_atom": 43, "magnetic_order": "none"}, "notes_on_the_results": {"notes": ["The plasma frequency is 6.47 eV in the ab plane and 6.41 along c, with a root mean square of 6.45. On their own k-mesh, these sums have 0.40 states per eV and atom at the Fermi level.", "The resistivity times λ is 10.6 × 10⁻¹⁶ Ω m² in the ab plane and 10.5 along c, with a harmonic mean of 10.6."]}, "run_times": {"this_property": ["r²SCAN single point with band energies (12 atoms, 256 k-points, bands at 50 k-points): 12 s on 4 vCPUs (AMD EPYC).", "r²SCAN single point with band energies, 6 runs (12 atoms, 256 k-points): from 7 s (bands at 112 k-points) to 25 s (bands at 320 k-points) on 16 vCPUs, summing to 92 s.", "BoltzTraP2, band interpolation and Boltzmann transport, 4 runs (12 atoms, 7 bands): from 10 s (50 irreducible k-points) to 16 s (676 irreducible k-points) on 4 vCPUs (Intel Xeon), summing to 53 s.", "Together these used 29 vCPU-minutes."]}}